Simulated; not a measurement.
{"formula": "Ca2MgMoN4", "space_group": "Pmn2_1", "property": "orbital make-up of the electronic states", "method": {"name": "r²SCAN, with Löwdin's projections of the states", "program": "our DFT code", "known_error": "In our tests on 61 crystals, our DFT code and VASP agreed within 0.05 eV on a centre and 1 point on a share nine times in ten, but another choice of orbitals often changes a share by 10 to 60% of itself, and typically moves a centre by 0.1 eV, or by 0.3 for an early metal's d and 0.7 for a metal's p."}, "notes": ["Our DFT code projects the states on free atoms' orbitals, made orthogonal by Löwdin's method, and our own script averages over energy, so counts and shares are approximate.", "A shell's centre is the mean energy of the middle 80% of its filled states, over all its element's atoms, and its marks are the means around their 10% and 90% points. Its count includes its share of the bonds, so a formally empty shell has one too.", "What a shell has below the lowest energy that is counted, as in the 2s bands of N, O and F, is left out, so its count can be short.", "Energies are from the valence-band top, and states are counted down to −12 eV. A shell may have gaps between its marks, so its centre is a mean and needn't be a level. Weight in a distant band can pull a mark far out, and the centre too.", "The shares of the highest filled and the lowest empty state are means over any states that are degenerate with them. Those within 0.3 eV can differ, since a flatter band nearby can outweigh that state.", "The rest of the states lies in shells that aren't named, such as most elements' outer s, or in no orbital, as between the atoms. Most metals' empty p shells aren't projected on, so their neighbours' counts and shares take in part of that weight.", "The empty d shell of Ca is projected on for the shares, and not for the counts.", "The d shell of Ca is wide enough to take in part of the neighbours' states, so its weight in the filled states can be too high.", "The remaining notes are on the crystal's structure and ground state.", "The gap in r²SCAN is typically 20 to 30% too narrow, by our tests."], "structure": {"cell": {"a": 7.074, "b": 6.424, "c": 5.386}, "sites": [["Ca", "4b", 0.2469, 0.1761, 0], ["Mg", "2a", 0, 0.3477, 0.4823], ["Mo", "2a", 0, 0.6615, 0.973], ["N", "2a", 0, 0.3949, 0.1008], ["N", "2a", 0, 0.6385, 0.635], ["N", "4b", 0.2274, 0.8066, 0.0479]], "relaxed_in": "r²SCAN", "starting_structure": "a calculated one from the Alexandria database"}, "values": {"filled_shells": {"Mo 4d": {"electrons_per_atom": 3.8, "centre_eV": -3.3, "lower_mark_eV": -4.0, "upper_mark_eV": -2.5}, "N 2p": {"electrons_per_atom": 4.5, "centre_eV": -1.78, "lower_mark_eV": -3.6, "upper_mark_eV": -0.4}}, "shares_within_0.3_eV_of_the_valence_band_top_percent": {"N 2p": 90, "Ca 3d": 6, "the rest": 3}, "shares_within_0.3_eV_of_the_conduction_band_bottom_percent": {"Mo 4d": 31, "Ca 3d": 22, "N 2p": 14, "the rest": 32}, "shares_of_the_highest_filled_state_percent": {"N 2p": 95, "the rest": 4}, "shares_of_the_lowest_empty_state_percent": {"Mo 4d": 34, "Ca 3d": 25, "N 2p": 14, "the rest": 27}}, "ground_state": {"method": "r²SCAN", "program": "our DFT code", "energy_above_hull_meV_per_atom": 35, "magnetic_order": "none"}, "run_times": {"this_property": ["Our DFT code, r²SCAN single point with density of states, 2 runs (16 atoms, 80 k-points, 792-point k-mesh for the density of states): 37 to 38 s each on 16 vCPUs (AMD EPYC).", "Of these, the runs added for the analysis of the shells (methods run: r²SCAN) used 10 vCPU-minutes.", "Of these, the runs added for the analysis of the band edges (methods run: r²SCAN) used 9.9 vCPU-minutes.", "A calculation may also rest on runs that weren't added for it."]}}